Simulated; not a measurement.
{"formula": "La3Ni2Ir7", "space_group": "R-3m", "property": "Mössbauer parameters", "of": {"nucleus": "193Ir"}, "method": {"name": "r²SCAN", "program": "dft", "known_error": "These runs use's own PAW data, which differ from the ground state's."}, "notes": ["Spin–orbit coupling is left out, which can move the gradients at and beside Ir. In our tests it moved some heavy elements' by next to nothing, and Bi's in Bi₂Se₃ by over half."], "structure": {"cell": {"a": 5.349, "c": 25.681}, "sites": [["La", "3a", 0, 0, 0], ["La", "6c", 0, 0, 0.14], ["Ni", "6c", 0, 0, 0.333], ["Ir", "3b", 0, 0, 0.5], ["Ir", "18h", 0.1664, 0.8336, 0.2554]], "relaxed_in": "r²SCAN", "starting_structure": "a calculated one from the Alexandria database"}, "values": {"sites": {"Ir1": {"isomer_shift_mm_per_s": 1.01, "quadrupole_splitting_mm_per_s": -3.1, "Vzz_1e21_V_per_m2": -20.1, "asymmetry": 0, "Vzz_axis": "along c"}, "Ir2": {"isomer_shift_mm_per_s": 1.24, "quadrupole_splitting_mm_per_s": -3.7, "Vzz_1e21_V_per_m2": -23.9, "asymmetry": 0.15, "Vzz_axis": "at 40° to its shortest bond (to Ni)"}}, "mean_isomer_shift_mm_per_s": 1.21}, "ground_state": {"method": "r²SCAN", "program": "dft", "energy_above_hull_meV_per_atom": 4, "magnetic_order": "none"}, "notes_on_the_results": {"notes": ["The parameters are for atoms at rest. Velocities are for the γ ray of 73 keV. The splitting has the sign of eQVzz, for the ground level's tabulated quadrupole moment Q of +751 mb (Stone, IAEA, INDC(NDS)-0833, 2021). A site's number counts its element's sites in the structure's order.", "By Löwdin's projections in the DFT code, Ir1's d orbitals hold 7.98 electrons, and dxy + dx²−y² − (dxz + dyz)/2 − dz² is +0.30, with z along the axis of Vzz; Ir2's d orbitals hold 7.97 electrons, and dxy + dx²−y² − (dxz + dyz)/2 − dz² is +0.24, with z along the axis of Vzz. These counts move charge from anions to cations, so they compare only between sites with like neighbours, and to about 0.03 electron. A positive imbalance makes Vzz more positive, but uneven p orbitals, which aren't counted, often outweigh it.", "The isomer shift is against Ir metal, from the density at the nucleus by a straight line that is fitted to the measured shifts of 7 sites. So few sites make the known error itself unsure, and five of them are complex ions, which we calculated in salts of our own choice."]}, "run_times": {"this_property": ["r²SCAN single point with electric field gradients (12 atoms, 864 k-points): 2.6 min on 4 vCPUs (Intel Xeon).", "r²SCAN single point with electric field gradients on a coarser k-mesh as a check (12 atoms, 500 k-points): 43 s on 4 vCPUs (Intel Xeon).", "r²SCAN single point (12 atoms, 500 k-points): 35 s on 4 vCPUs (AMD EPYC).", "Together these used 16 vCPU-minutes."]}}